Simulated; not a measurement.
{"capacitor": "A film of wurtzite Al₀.₆₇Sc₀.₃₃N (0001), 8 cation planes thick, at +2% strain, between Pt(111) electrodes", "model": "It's a periodic stack at 0 K, which starts as one domain with abrupt, coherent interfaces, though the search may move their outermost anions. One slab of the electrode joins the film's top to the next image's bottom, which shorts the capacitor. The cell's area is 28.8 Å², each plane has 3 of the film's cations, and the electrodes are strained onto it. The alloy is one ordered arrangement, with the same composition in every layer, and its rarer cations in zigzag chains of neighbours across the film, so its gap can differ from a random alloy's. The strain is biaxial, and counted from the stress-free polar bulk. Below, the bulk is a crystal that is held at the film's lattice in the plane, and relaxed across it. Unless a change is named, the film starts stoichiometric, in whole bilayers. Polarisation is counted from the flat, layered form's, so it points to the metal-polar face.", "method": "Plane-wave PAW DFT in VASP 6.6.1 at 520 eV, with 5 irreducible k-points, Gaussian smearing of 0.15 eV and no spin. For each face the learned potential PET-MAD proposed structures, from a basin-hopping search of the registry and the outermost atoms' places, at one orientation of the electrode. Where it found several low ones, they were ranked by three DFT steps each, in a film of 6 cation planes whose middle was held as in the bulk. The whole stack's atoms and its third cell vector were then relaxed in r²SCAN+rVV10, with PET-MAD proposing the steps. Every other method is a single point on that structure. A barrier is the distance from the Fermi level to the film's band edge, extrapolated to its outermost cations along the straight line of the electrostatic potential at its middle's atoms, whose slope is the field. In a polar (001) fluorite that line is fitted with a tail from each face, which falls to 31% a plane, so its field is the one that the middle would have without the faces' distortions. r²SCAN+rVV10's edges are those of a crystal that repeats the film's middle, on a Γ-centred mesh and without spin–orbit coupling. Each other method's edges are those, moved by its difference from r²SCAN+rVV10 in the bulk. r²SCAN+rVV10, PBEsol, LDA and RPBE, whose gaps are too small, are each self-consistent in the whole stack, as is TASK, whose gap is wider. The values with HSE06's edges keep r²SCAN+rVV10's potential and Fermi level in the stack. The polarisation is the Berry phase of the crystal that repeats the middle, and the displacement field adds the electrons' response to the film's field, by PBEsol's optical permittivity. A layer's offset is null where it lacks a fifth or more of the bulk's anions. A contact is a pair within 1.2 times the sum of its covalent radii, and isn't a bond where anions lie between two metals.", "known_errors": "These ideal interfaces miss our marks against measured ones, which are rough, oxidised and full of defects. Our 52 barriers with HSE06's edges are a mean of 0.6 eV (28%) off, counting three that we couldn't calculate as wholly wrong, and their changes between electrodes 0.47 eV (94%), with 71% of signs right. In GaN the Fermi level always came out too near the valence band, by up to 1.2 eV. In our own tests, HSE06 in the whole stack differed from its edges alone by a mean of 0.15 eV, and by up to 0.7 (25%). An electrode twice as thick moved two stacks' barriers by up to 0.07 eV (3%), and Quantum ESPRESSO matched VASP's PBEsol barriers to a mean of 0.01 eV (under 1%). The barriers' changes on switching also miss our mark. Eight are a mean of 0.7 eV (130%) from measured ones, which is worse than guessing no change. SrRuO₃'s screening length on BaTiO₃ is 2.1 and 3.4 times two measured ones. An electrode twice as thick moved two stacks' changes by 0.05 eV (14 and 10%). Faces of nearly the same energy can have very different barriers, and the search can miss a lower one. Between HfO₂, Hf₀.₅Zr₀.₅O₂ and ZrO₂ on one electrode, beyond the usual shift between those films, 30% of the barriers differed by over 0.25 eV (14% of their mean), and the worst by 2.5 eV, which can reverse the change on switching. So such a difference may come from the face that was found, and not from the film or electrode.", "numerical_checks": "The relaxation took 4 DFT points, and left a largest force of 0.019 eV/Å. A single point with spin kept some moments, but changed the energy by under 0.005 eV a cell, which is too little to tell whether the stack is magnetic. A finer k-mesh moves PBEsol's barriers by up to 0.023 eV (1.0% of its gap), and the voltage across the film from 0.099 to 0.101 V (by 2%).", "the_film's_bulk": {"lattice": "held at the film's in the plane", "atoms_in_its_cell": 12, "that_cell's_r²SCAN+rVV10_edges_A": [5.749, 5.77, 4.833], "angles_deg": [90.0, 90.0, 119.9], "gaps_eV": {"r²SCAN+rVV10": 2.73, "PBEsol": 2.26, "LDA": 2.22, "RPBE": 2.4, "TASK": 3.35, "HSE06": 3.6}, "the_polar_phase's_r²SCAN+rVV10_polarisation_across_the_film_uC_per_cm2": 91.0, "its_PBEsol_optical_permittivity": 5.82}, "the_electrodes": {"crystal": "fcc Pt", "face": "Pt(111)", "r²SCAN+rVV10_bulk_a_b_c_A": [3.935, 3.935, 3.935], "principal_strains_to_fit_the_film_percent": [3.8, 3.3], "atomic_planes": 5, "atoms_in_its_first_plane": {"Pt": 4}}, "on_switching": {"about": "The downward state is the upward one inverted. Each polarity has its own lowest interfaces, so these include any change in their bonding or registry, which a real electrode may not follow. The effective screening length is ε₀ times the barrier's change over the displacement field's, and is negative where that bonding outweighs the imperfect screening.", "either_electrode": {"electron_barrier_with_the_polarisation_pointing_away_less_towards_it_eV": {"r²SCAN+rVV10": -0.1, "PBEsol": -0.1, "LDA": -0.08, "RPBE": -0.1, "TASK": -0.11, "the_methods_agree_in_sign": "yes", "PBEsol_on_a_finer_k-mesh": -0.1}, "r²SCAN+rVV10_effective_screening_length_A": -0.005}}, "polarised_upwards": {"outcome": "It stays polar, with 101% of the bulk's polarisation across its middle.", "between_the_outermost_cation_planes_A": 17.0, "barriers_at_the_bottom_and_top_eV": {"HSE06's edges on r²SCAN+rVV10's line-up": {"for_electrons": [1.93, 2.03], "for_holes": [1.72, 1.61]}, "r²SCAN+rVV10": {"for_electrons": [1.6, 1.7], "for_holes": [1.18, 1.08]}, "PBEsol": {"for_electrons": [1.3, 1.4], "for_holes": [1.0, 0.91]}, "LDA": {"for_electrons": [1.27, 1.35], "for_holes": [0.99, 0.91]}, "RPBE": {"for_electrons": [1.4, 1.5], "for_holes": [1.05, 0.95]}, "TASK": {"for_electrons": [2.06, 2.18], "for_holes": [1.34, 1.22]}, "PBEsol_on_a_finer_k-mesh": {"for_electrons": [1.33, 1.43], "for_holes": [0.98, 0.88]}}, "upward_field_in_the_film_MV_per_cm": {"r²SCAN+rVV10": 0.6, "PBEsol": 0.6, "LDA": 0.5, "RPBE": 0.6, "TASK": 0.7}, "r²SCAN+rVV10_in_the_middle": {"upward_polarisation_of_its_structure_at_no_field_uC_per_cm2": 91.9, "upward_displacement_field_uC_per_cm2": 92.2, "strain_across_the_film_percent": 0.0}, "r²SCAN+rVV10_cation_planes_from_the_bottom": {"height_A": [0.0, 2.44, 4.86, 7.28, 9.7, 12.11, 14.53, 17.0], "cations'_offset_above_their_layer's_anions_A": [0.37, 0.43, 0.43, 0.43, 0.43, 0.43, 0.44, 0.48], "that_offset_in_the_bulk_A": [0.43, 0.43, 0.43, 0.43, 0.43, 0.43, 0.43, 0.43], "states_at_the_Fermi_level_per_eV_and_cation": [0.022, 0.0051, 0.00058, 0.00019, 0.00038, 0.0013, 0.011, 0.021], "cations'_mean_Bader_charge_e": [2.23, 2.23, 2.23, 2.23, 2.23, 2.23, 2.23, 2.19]}, "r²SCAN+rVV10_interfaces": {"bottom": {"outermost_cations_to_the_electrode's_first_plane_A": 2.53, "that_plane's_buckling_A": 0.44, "outermost_non-metals'_heights_beyond_those_cations_A": {"N": [0.22, 0.44, 0.44]}, "contacts_from_the_film_to_the_electrode": [{"pair": "N–Pt", "per_nm2": 10.4, "shortest_and_mean_A": [2.09, 2.13]}, {"pair": "Sc–Pt", "per_nm2": 13.9, "shortest_and_mean_A": [2.65, 3.29]}, {"pair": "Al–Pt", "per_nm2": 20.9, "shortest_and_mean_A": [2.99, 3.02]}], "Bader_charge_of_the_electrode's_nearer_half_e_per_nm2": 0.25, "outermost_non-metals'_mean_Bader_charges_e": {"N": -1.84}, "search": "PET-MAD relaxed 192 structures, and DFT tried 4. In J/m² over the chosen one they had 0.00, 0.16, 0.16, 0.15 in r²SCAN+rVV10, roughly, and 0.00, 0.16, 0.16, 0.17 on PET-MAD."}, "top": {"outermost_cations_to_the_electrode's_first_plane_A": 2.33, "that_plane's_buckling_A": 0.3, "outermost_non-metals'_heights_beyond_those_cations_A": {"N": [-0.56, -0.55, -0.33]}, "contacts_from_the_film_to_the_electrode": [{"pair": "N–Pt", "per_nm2": 3.5, "shortest_and_mean_A": [2.47, 2.47]}, {"pair": "Al–Pt", "per_nm2": 13.9, "shortest_and_mean_A": [2.51, 2.7]}, {"pair": "Sc–Pt", "per_nm2": 13.9, "shortest_and_mean_A": [2.64, 3.17]}], "Bader_charge_of_the_electrode's_nearer_half_e_per_nm2": -4.91, "outermost_non-metals'_mean_Bader_charges_e": {"N": -2.15}, "search": "PET-MAD relaxed 192 structures, and DFT tried 3. In J/m² over the chosen one they had 0.00, 0.09, 0.01 in r²SCAN+rVV10, roughly, and 0.00, 0.06, 0.08 on PET-MAD."}}, "r²SCAN+rVV10_structure": {"formula": "N24Sc8Al16Pt20", "cell_A": [[5.749, 0.0, 0.0], [-2.875, 5.003, 0.0], [2.933, 1.719, 30.681]], "atoms_x_y_z_A": "Pt 4.19 0.85 -4.78; Pt 2.92 3.29 -4.77; Pt 1.44 0.95 -4.75; Pt -0.01 3.39 -4.67; Pt 5.69 0.01 -2.81; Pt 1.55 2.67 -2.47; Pt -1.32 2.36 -2.46; Pt -0.27 4.99 -2.37; N -1.06 1.89 -0.44; N 1.82 3.13 -0.44; N 2.16 0.01 -0.22; Sc 5.72 0.01 -0.16; Al 0.04 3.31 0.08; Al 2.91 1.72 0.08; N 0.12 3.19 1.97; N 2.99 1.83 1.97; N 5.63 0.01 2.09; Sc 2.01 0.01 2.36; Al -0.94 1.72 2.49; Al 1.93 3.31 2.49; N -1.01 1.82 4.37; N 1.87 3.20 4.37; N 2.10 0.01 4.55; Sc 5.72 0.01 4.80; Al 0.05 3.30 4.90; Al 2.93 1.73 4.90; N 0.12 3.20 6.78; N 3.00 1.82 6.78; N 5.64 0.01 6.98; Sc 2.03 0.01 7.20; Al -0.94 1.73 7.32; Al 1.93 3.29 7.32; N -1.01 1.83 9.20; N 1.86 3.19 9.20; N 2.10 0.01 9.39; Sc 5.71 0.01 9.61; Al 0.05 3.29 9.74; Al 2.92 1.73 9.74; N 0.12 3.19 11.62; N 3.00 1.83 11.62; N 5.63 0.01 11.80; Sc 2.02 0.01 12.03; Al -0.94 1.72 12.15; Al 1.93 3.30 12.16; N -1.01 1.82 14.04; N 1.86 3.20 14.04; N 2.09 0.01 14.22; Sc 5.71 0.01 14.46; Al 0.04 3.30 14.57; Al 2.92 1.73 14.57; N 0.12 3.19 16.45; N 3.00 1.84 16.45; N 5.60 0.01 16.67; Sc 2.02 0.01 16.95; Al 1.92 3.29 17.02; Al -0.95 1.74 17.03; Pt -0.01 0.09 19.14; Pt 1.48 2.57 19.38; Pt -1.41 2.58 19.38; Pt 2.91 0.07 19.44; Pt 0.01 1.71 21.56; Pt -1.44 4.29 21.57; Pt 1.52 4.25 21.58; Pt 2.90 1.77 21.62; Pt 0.03 3.41 23.70; Pt 1.47 0.91 23.78; Pt 4.36 0.91 23.79; Pt 2.91 3.43 23.80"}}, "run_times": ["r²SCAN+rVV10 relaxation of the film's bulk crystal in VASP, 2 runs (12 atoms): 1,216 to 1,844 s each on 32 vCPUs (AMD EPYC).", "r²SCAN+rVV10, PBEsol, LDA, RPBE, TASK band edges of the film's bulk crystal in VASP (12 atoms): 65 s on 32 vCPUs (AMD EPYC).", "HSE06 band edges of the film's bulk crystal in VASP (12 atoms): 1,201 s on 32 vCPUs (AMD EPYC).", "r²SCAN+rVV10 Berry phases and PBEsol optical permittivity of the film's bulk crystal in VASP (12 atoms): 685 s on 32 vCPUs (AMD EPYC).", "r²SCAN+rVV10 relaxation of an electrode's bulk crystal in VASP (4 atoms): 309 s on 16 vCPUs (AMD EPYC).", "search for an interface's structure with the learned potential PET-MAD, 2 runs (44 atoms): 248 to 275 s each on 32 vCPUs (AMD EPYC).", "first relaxation of a capacitor with the learned potential PET-MAD, 7 runs (56 to 68 atoms): 11 to 16 s each on 8 vCPUs (AMD EPYC, Intel Xeon).", "r²SCAN+rVV10 relaxation of a capacitor in VASP, with steps from PET-MAD, 7 runs (56 to 68 atoms): 518 to 938 s each on 32 vCPUs (AMD EPYC, Intel Xeon).", "r²SCAN+rVV10 single point of a capacitor in VASP, with Bader charges by critic2 (68 atoms): 352 s on 32 vCPUs (AMD EPYC).", "PBEsol, LDA, RPBE single points of a capacitor in VASP (68 atoms): 332 s on 32 vCPUs (AMD EPYC).", "PBEsol single point of a capacitor in VASP (68 atoms): 264 s on 32 vCPUs (AMD EPYC).", "r²SCAN+rVV10 single point of a capacitor with spin in VASP (68 atoms): 1,202 s on 32 vCPUs (AMD EPYC).", "TASK single point of a capacitor in VASP (68 atoms): 337 s on 32 vCPUs (Intel Xeon).", "r²SCAN+rVV10 band edges and Berry phase of a crystal that repeats the film's middle in VASP (12 atoms): 175 s on 32 vCPUs (AMD EPYC)."]}